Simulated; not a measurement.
{"material": "amorphous B₂O₃ on InAs", "family": "amorphous insulators on silicon, germanium and other cubic channels", "design": {"channel": "InAs", "host": "B", "guest": null, "share": 0.2, "nitrogen": 0}, "what": "band alignment of amorphous B₂O₃ and InAs(001), as the mean of 10 stacks", "method": "A stack is periodic, with two abrupt interfaces on InAs(001), and has no native oxide, interlayer, hydrogen or fixed charge. Both of the channel's faces end in In. The insulator has just enough extra anions to take the electrons of the faces' cut bonds. The insulator was melted and quenched between the faces by the learned potential PET-MAD, with every mass set to 25 u, under restraints that keep the channel whole, its back bonds free of anions, the anions apart and the film unpolarised. Then r²SCAN relaxed it for up to about eight steps at one k-point, with the channel's inner planes held, and lined up the two sides by the potentials at their atoms. The insulator's edges are medians over 6 cells of the glass alone, which PET-MAD quenched and r²SCAN relaxed. They are from PBE0 with 1/ε∞ of exact exchange, in one snapshot of PET-MAD's zero-point and 300 K vibrations. The channel's edges are HSE06's at r²SCAN's lattice, with the valence edge raised as spin–orbit coupling raises r²SCAN's. The code is our DFT code, but for the channel's lattice and spin–orbit shift and the glass's ε∞, which are VASP's. The optical permittivity is from r²SCAN in VASP.", "check_against_measurements": {"summary": "This method failed its check, against internal photoemission from one group on 12 channels and photoemission from seven groups on silicon. Between channels, a change in the insulator's conduction edge over the channel's valence edge was 0.68 eV off (root mean square), where 0.5 was allowed and predicting no change gives 0.70. A change of insulator was 0.69 eV off for electrons, against 0.64, and 0.87 for holes, against 0.92. Without silica, both were about twice as far off as predicting no change. Against internal photoemission, the conduction edges of insulators other than silica lay 0.5 eV too low on silicon, on average, and 0.5 eV too high on germanium. Barriers for holes were 0.7 eV too high on average, and Al₂O₃'s and HfO₂'s on silicon 0.9 to 2.3 eV too high. Nine of the alloy channels weren't compared, SiGe among them. The channel's gap, which the barrier for electrons subtracts, is unchecked, as are the density, the permittivity and the bonds.", "properties": {}}, "caveats": ["The potential feels no long-range field, and it sets where the ions near the interface end up, and so the interface's dipole. Melting eight pairs again in r²SCAN moved their mean barriers by up to 0.7 eV, and the standard errors leave that out.", "A stack has a gap if r²SCAN gives it over 0.3 eV at its one k-point. The others are averaged in, and the mean is unsound if they are the majority.", "By our own rule, a cell is partly crystallised if its cations' strongest Bragg peak is over half a perfect crystal's. Glassy ones have 0.15 to 0.4 of it, and some lie between.", "The hybrid's gaps of these glasses can miss those of real films by about 2 eV either way. Silica's is 9.9 eV against a measured 8.9 (Afanas'ev and Stesmans, 2000)."], "percent_of_stacks_with_a_gap": 90.0, "channel_gap_ev": 0.236, "values": {"electron_barrier_ev": 5.715, "hole_barrier_ev": 4.433, "insulator_gap_ev": 10.383, "density_g_cm3": 1.553, "optical_permittivity": 1.93}, "standard_errors_of_sampling": {"electron_barrier_ev": 0.257, "hole_barrier_ev": 0.286, "insulator_gap_ev": 0.211, "density_g_cm3": 0.052, "optical_permittivity": 0.038}, "standard_deviation_between_stacks_ev": 0.773, "with_the_glass_edges_from": {"r2scan": {"electron_barrier_ev": 4.62, "hole_barrier_ev": 1.744}, "hse06": {"electron_barrier_ev": 4.74, "hole_barrier_ev": 2.65}, "dielectric_dependent_pbe0_at_rest": {"electron_barrier_ev": 5.834, "hole_barrier_ev": 4.846}}, "partly_crystallised_but_counted_with_the_rest": {"stacks": "0 of 10", "cells_of_the_glass": "0 of 6"}, "definitions": "The barrier for holes is the channel's valence edge less the insulator's, and that for electrons is the insulator's conduction edge less the channel's. By our own rule, the glass's valence edge passes over one filled level for every 20 anions, which in oxides usually puts it 0.2 to 0.7 eV under the highest, and with nitrogen can put it further. Its conduction edge passes over up to as many empty levels that are spread over fewer than ten atoms.", "run_times": ["r²SCAN and HSE06 on the channel's crystal in our DFT code (8 atoms): 52 s on 16 vCPUs (AMD EPYC).", "melt, quench and vibrations of the glass with PET-MAD, 6 runs (130 atoms): 1,594 to 1,760 s each on 4 vCPUs (Intel Xeon).", "r²SCAN relaxation of the glass in our DFT code, 6 runs (130 atoms): 505 to 1,236 s each on 16 vCPUs (AMD EPYC, Intel Xeon).", "levels of the glass in our DFT code, once with HSE06 and twice with dielectric-dependent PBE0, 6 runs (130 atoms): 222 to 370 s each on 16 vCPUs (AMD EPYC, Intel Xeon).", "melt and quench of the insulator on the channel with PET-MAD, 10 runs (295 atoms): 1,273 to 2,359 s each on 16 vCPUs (AMD EPYC, Intel Xeon).", "r²SCAN relaxation of the stack in our DFT code, 10 runs (295 atoms): 361 to 759 s each on 16 vCPUs (Intel Xeon)."]}